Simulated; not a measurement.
{"formula": "C10H8Cl2Fe", "space_group": "C2/c", "property": "effective masses", "method": {"name": "r²SCAN+rVV10 without spin–orbit coupling or phonons, as the bare bands' conductivity masses, averaged over each edge's carriers at 300 K", "program": "The DFT code and BoltzTraP2 26.3.1"}, "notes": ["A carrier's mass is the harmonic mean over directions.", "The distance to the next band is the least at one k-point, among the states within 0.1 eV of the edge.", "A density-of-states mass gives the effective density of states at 300 K, and can lie under the conductivity mass where a band isn't parabolic.", "Values are capped at 50 mₑ. A heavier mass is only rough, and the interpolation's noise can make it far too light.", "Coordinates of k are in the reciprocal axes of the conventional cell.", "The remaining notes are on the crystal's structure and ground state.", "In a crystal of molecules, the gap in r²SCAN+rVV10 was typically 35 to 45% narrower than by G₀W₀ in our tests."], "caution": "Some of these results are doubtful; see the notes after them.", "structure": {"cell": {"a": 13.301, "b": 7.305, "c": 9.571, "beta": 110.13}, "sites": [["Fe", "4e", 0, 0.2061, 0.25], ["C", "8f", 0.0926, 0.2542, 0.4652], ["C", "8f", 0.1033, 0.0688, 0.4254], ["C", "8f", 0.1243, 0.3665, 0.3658], ["C", "8f", 0.1409, 0.0688, 0.3024], ["C", "8f", 0.1536, 0.254, 0.2644], ["H", "8f", 0.0654, 0.3029, 0.5527], ["H", "8f", 0.0838, 0.0506, 0.9775], ["H", "8f", 0.1544, 0.0504, 0.7445], ["H", "8f", 0.1788, 0.3018, 0.175], ["Cl", "8f", 0.1329, 0.3979, 0.8734]], "relaxed_in": "r²SCAN+rVV10", "starting_structure": "a measured one from the Crystallography Open Database"}, "values": {"electron_mass_mₑ": 1.8, "electron_masses_by_direction_mₑ": {"at 18° from the normal to the bc plane": 0.62, "along b": 20, "at 18° from c": 24}, "electron_density_of_states_mass_mₑ": 5.2, "effective_density_of_conduction_states_at_300_K_per_cm3": 3e+20, "conduction_bottom_at": "Γ", "distance_to_the_next_conduction_band_eV": 0.1, "hole_mass_mₑ": "over 50", "hole_masses_by_direction_mₑ": {"normal to the bc plane": 41, "along b": 41, "along c": "over 50"}, "hole_density_of_states_mass_mₑ": 31, "effective_density_of_valence_states_at_300_K_per_cm3": 4.3e+21, "valence_top_at": "zone-boundary point k = (1, 0, 0)", "distance_to_the_next_valence_band_eV": 0.0}, "ground_state": {"method": "r²SCAN+rVV10", "program": "dft", "energy_above_hull_meV_per_atom": 284, "magnetic_order": "none"}, "notes_on_the_results": {"notes": ["Holes, whose edge lies at the zone-boundary point k = (1, 0, 0): 40.9 mₑ normal to the bc plane, 41.3 along b and 170 along c, with a harmonic mean of 55. Their density-of-states mass, with all bands and valleys, is 31.1 mₑ. At the edge's own wavevector, the next band lies 0.01 eV lower. Among the states within 0.1 eV of the edge, that vertical distance falls to zero."], "on_the_method": {"known_error": "We have no test on crystals of molecules or on bands as narrow as its holes', whose masses depend strongly on the functional, and whose real carriers often hop as small polarons."}}, "run_times": {"this_property": ["r²SCAN+rVV10 single point with band energies, 7 runs (42 atoms, 30 k-points): from 7 s (bands at 1 k-point) to 52 s (bands at 320 k-points) on 16 vCPUs (AMD EPYC), summing to 3.4 min.", "BoltzTraP2, band interpolation and Boltzmann transport (42 atoms, 10 bands, 702 irreducible k-points): 30 s on 4 vCPUs (AMD EPYC).", "Together these used 56 vCPU-minutes."]}}